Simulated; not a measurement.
{"property": "hyperfine couplings of a paramagnetic defect, as ESR and ENDOR would see them", "host": "monoclinic ZrO₂", "formula": "ZrO2", "defect": "C on a site of O next to Si on a site of Zr", "symbol": "C_O–Si_Zr", "charge": 1, "spin_S": "1/2", "lies_on": "site 1 of O's 2 kinds (4 Zr at a mean 2.21 Å in the crystal)", "method": "Every coupling is calculated by DFT, and not measured, in the plane-wave PAW program VASP 6.6.1 (a patched build), with the tensors as in Szász, Hornos, Marsman and Gali (Phys. Rev. B 88, 075202). Each is under its method's name: the screened hybrid HSE06; DD-PBE0, an unscreened hybrid with a share of 1/ε∞ = 0.206 of exact exchange (with ε∞ from r²SCAN in our DFT code); the meta-GGA r²SCAN; or the GGA PBEsol. With less exact exchange a trapped carrier tends to spread further. The cell has 144 sites, on r²SCAN's lattice from our DFT code, with the Γ point alone, a cutoff of 400 eV and the PAW files C, O, Si_GW and Zr_sv_GW. The starting structure and the spin came from an earlier search over sites, shapes and spins, in r²SCAN and HSE06 in our DFT code. HSE06 relaxed it at that spin, aiming at forces under 0.05 eV/Å. Each method was then made self-consistent at that one structure and spin, from HSE06's orbitals. The contact term includes VASP's perturbative term for the core's polarisation at C and O, which VASP finds with a GGA's potential in every method. It leaves out the frozen core's polarisation at Si and Zr. The calculation is scalar-relativistic, with no spin–orbit coupling, and so has no g shift and no orbital term. It has no vibrations either. Nuclear spins, moments and abundances are from EasySpin's table, after Stone (IAEA INDC(NDS)-0658 and 0650).", "lab_check": "For nuclei other than transition-metal guests' own, the method passed its check against 73 measured couplings of 45 centres: HSE06's median error in a coupling's size was 7%, with 65 within 30%. DD-PBE0's was 7%, r²SCAN's 10% and PBEsol's 19%. HSE06's median error in 16 measured quadrupole couplings' sizes was 8%, and 58 of 71 centres had the point group of their source's model. Signs weren't checked, and many of the measured values were read from abstracts or from others' tables. Another 8 measured centres have no finished calculation.", "known_error": "In tests in HSE06 on a few centres, the largest coupling of the atom with the most spin changed by up to 7% in a cell twice as large (5 centres, in SiC, AlN, Si₃N₄ and HfO₂), by up to 3% with a higher cutoff and finer grids (9 centres), and by under 1% when relaxed further (10). In the first two of those tests, weaker couplings changed by up to 11% and 6%. All of those were at the Γ point. For five more centres in smaller cells of InGaZnO₄, In₂O₃ and ZnO, three of them at a mean-value point, the higher cutoff and finer grids changed none by over 4%. In narrower gaps the spin reaches further, and the errors are larger: for Se⁺ in Si, in PBEsol, 512 sites on a mesh changed the nearest Si's coupling by about 20%, and a weaker one by over a factor of two. Each PAW file was tested on a few small radicals or free ions, against all-electron X2C in PySCF in the same functional, with the coupling's operator by our own code. Each isotope below has VASP's error in a for the worst test with s-like spin, and for the worst with pure p or d spin, whose a comes from polarisation alone, where there was such a test. Those errors are percentages of the all-electron HSE06 value, and a positive one lies on the side away from zero. With p or d spin, much of r²SCAN's and PBEsol's difference from HSE06 in a is this error in the core's treatment, so b and the atoms' spins compare the functionals more fairly. The field gradients weren't tested in that way. Quadrupole couplings of B, Zn, Ga, Ge and In may be somewhat off. Searching 61 defects again, with three times the random moves, found a lower state at 7 of their 183 stable charges (4%).", "definitions": "Couplings are for H = S·A·I, with the state's whole spin S, and include the sign of the isotope's magnetic moment. The isotropic part a is the contact term. The axial part b is half of the dipolar principal value of largest size, so an axial tensor has a + 2b along its axis and a − b across it. At g = 2, 28.0 MHz splits a line by 1 mT. Vzz is the electric field gradient's principal value of largest size, and η is |Vxx − Vyy|/|Vzz|. In the methods other than HSE06, b and Vzz are from the principal values whose axes lie nearest to HSE06's. An atom's spin is the net spin, in electrons, of all the space that is nearer to it than to any other atom, so a vacancy's is shared among its neighbours. The parts by angular momentum are those within its PAW sphere, which misses much of a diffuse orbital and can take in some of a neighbour's. Places are in Å from the defect's middle. They and the axes are in the Cartesian frame of the primitive cell below. A small v is a vacancy.", "notes": ["In the search this charge was never the lowest, at any Fermi level in the gap, so it would be seen only out of equilibrium, as after light or irradiation.", "A small a of Zr is rough, and wasn't used in finding the point group. The couplings were calculated with VASP's fine grid doubled. "], "structure_in_HSE06": {"in_words": "One Si lies 0.67 Å from a 7-fold site of Zr, with 3 O at 1.64 to 1.67 Å and 1 C at 1.86 Å. One C lies between the sites, with 1 O at 1.43 Å, 1 Si at 1.86 Å and 2 Zr at 2.38 to 2.79 Å. A 4-fold site of O is empty, 2.59 Å from the Si and 1.22 Å from the C. Those two atoms are 1.86 Å apart.", "atoms_as_element_x_y_z_spin": ["Si -0.90 0.71 -0.89 0.03", "C 0.49 0.23 0.26 0.73", "O 0.92 1.46 0.85 0.11", "O -2.03 -0.46 -1.03 0.00", "O -1.47 2.02 -0.08 0.01", "O -0.98 1.19 -2.48 0.00", "Zr 2.02 -2.00 -0.42 0.01", "Zr 1.62 0.10 2.35 0.00", "Zr -0.78 -2.56 1.91 0.00", "O 2.68 -1.42 1.52 0.00", "O 0.01 -1.04 3.19 0.01", "O 0.83 -3.50 0.88 0.00", "O 0.97 -1.13 -2.07 0.02", "O 1.48 1.82 -1.90 0.01", "Zr -2.79 0.08 -3.03 0.00", "O -1.45 -3.11 -0.06 0.00", "O -2.41 -1.38 1.54 0.01"]}, "spin_on_all_atoms_by_element": {"HSE06": {"C": 0.73, "O": 0.21, "Si": 0.03, "Zr": 0.04}, "DD-PBE0": {"C": 0.72, "O": 0.21, "Si": 0.03, "Zr": 0.04}, "r²SCAN": {"C": 0.72, "O": 0.22, "Si": 0.02, "Zr": 0.04}, "PBEsol": {"C": 0.67, "O": 0.24, "Si": 0.03, "Zr": 0.06}}, "isotopes": {"¹³C": {"I": "1/2", "γ/2π_MHz/T": 10.708, "natural_abundance_percent": 1.07, "tests_on_radicals": {"with s-like spin": {"all_electron_a_in_HSE06_MHz": 288, "VASP's_error_percent": {"HSE06": 1, "r²SCAN": 9, "PBEsol": 5}}, "with pure p spin": {"all_electron_a_in_HSE06_MHz": 83.2, "VASP's_error_percent": {"HSE06": 5, "r²SCAN": 40, "PBEsol": 19}}, "VASP's_error_in_b_in_HSE06_percent": 3}}, "²⁹Si": {"I": "1/2", "γ/2π_MHz/T": -8.465, "natural_abundance_percent": 4.6832, "tests_on_radicals": {"with s-like spin": {"all_electron_a_in_HSE06_MHz": -416, "VASP's_error_percent": {"HSE06": 1, "r²SCAN": -5, "PBEsol": 2}}, "with pure p spin": {"all_electron_a_in_HSE06_MHz": -145, "VASP's_error_percent": {"HSE06": 3, "r²SCAN": -15, "PBEsol": 8}}, "VASP's_error_in_b_in_HSE06_percent": -1}}, "¹⁷O": {"I": "5/2", "γ/2π_MHz/T": -5.774, "Q_barn": -0.0256, "natural_abundance_percent": 0.038, "tests_on_radicals": {"with s-like spin": {"all_electron_a_in_HSE06_MHz": -275, "VASP's_error_percent": {"HSE06": 3, "r²SCAN": 15, "PBEsol": 6}}, "with pure p spin": {"all_electron_a_in_HSE06_MHz": -58.8, "VASP's_error_percent": {"HSE06": 5, "r²SCAN": 69, "PBEsol": 19}}, "VASP's_error_in_b_in_HSE06_percent": 2}}, "⁹¹Zr": {"I": "5/2", "γ/2π_MHz/T": -3.975, "Q_barn": -0.176, "natural_abundance_percent": 11.22, "tests_on_radicals": {"with pure d spin": {"all_electron_a_in_HSE06_MHz": 241, "VASP's_error_percent": {"HSE06": 16, "r²SCAN": 58}}, "with s-like spin": {"all_electron_a_in_HSE06_MHz": -255, "VASP's_error_percent": {"HSE06": -12, "r²SCAN": -9, "PBEsol": -10}}, "VASP's_error_in_b_in_HSE06_percent": 0}}}, "about_the_shells": "No symmetry was imposed on the runs. The approximate point group has those of the crystal's operations that keep the nearby atoms within 0.07 Å (0.2 Å in a flexible network, if its bonds match), and the main spins and their couplings within 15%, in HSE06 or on a mesh if one was run. Spins and tensors are averaged over it, since the supercell and its k-point often have less symmetry than the defect. Where they split like nuclei by more than that, the group found is too low. A shell is the nuclei of one element that lie about as far from the defect's middle and whose principal values match within about 5% of the largest, by symmetry or by chance. Its values are their mean, and its place, neighbours and axis are those of one of them. Only the defect's own atoms, those with the most spin and the most strongly coupled are given, and none that lies nearly as close to the defect's image in the next cell. The values are for one frozen structure, whose spin can be gathered on fewer atoms than ESR finds. A real centre that hops or tunnels between like distortions shows their average, and one on another of the host's sites may differ.", "approximate_point_group": "C1", "shells": [{"nucleus": "¹³C", "count": 1, "role": "the defect's own and the one with the most spin in HSE06", "place_Å": "0.49 0.23 0.26", "neighbours": "1 O at 1.43 Å, 1 Si at 1.86 Å and 2 Zr at 2.38 to 2.79 Å", "spin_on_each_atom": {"HSE06": 0.727, "DD-PBE0": 0.72, "r²SCAN": 0.722, "PBEsol": 0.665}, "spin_in_its_sphere_in_HSE06": {"s": 0.027, "p": 0.364}, "isotropic_a_MHz": {"HSE06": 101, "DD-PBE0": 96.9, "r²SCAN": 167, "PBEsol": 77.5}, "core's_part_of_a_in_HSE06_MHz": -78.0, "axial_b_MHz": {"HSE06": 67.7, "DD-PBE0": 67.2, "r²SCAN": 69.7, "PBEsol": 61.2}, "principal_values_in_HSE06_MHz": [236, 36.1, 30.8], "axis_of_b_in_HSE06": "0.74 0.01 -0.67"}, {"nucleus": "²⁹Si", "count": 1, "role": "the defect's own", "place_Å": "-0.90 0.71 -0.89", "from_the_nearest_atom_with_the_most_spin_Å": 1.86, "neighbours": "3 O at 1.64 to 1.67 Å and 1 C at 1.86 Å", "spin_on_each_atom": {"HSE06": 0.026, "DD-PBE0": 0.026, "r²SCAN": 0.023, "PBEsol": 0.029}, "spin_in_its_sphere_in_HSE06": {"s": -0.004, "p": 0.001, "d": 0.009}, "isotropic_a_MHz": {"HSE06": 39.4, "DD-PBE0": 37.8, "r²SCAN": 39.6, "PBEsol": 31.7}, "axial_b_MHz": {"HSE06": -3.39, "DD-PBE0": -3.39, "r²SCAN": -3.41, "PBEsol": -3.43}, "principal_values_in_HSE06_MHz": [43.8, 41.7, 32.6], "axis_of_b_in_HSE06": "-0.32 -0.19 0.93"}, {"nucleus": "¹⁷O", "count": 1, "place_Å": "0.92 1.46 0.85", "from_the_nearest_atom_with_the_most_spin_Å": 1.43, "neighbours": "1 C at 1.43 Å and 3 Zr at 2.14 to 2.41 Å", "spin_on_each_atom": {"HSE06": 0.111, "DD-PBE0": 0.112, "r²SCAN": 0.113, "PBEsol": 0.12}, "spin_in_its_sphere_in_HSE06": {"s": 0.002, "p": 0.081}, "isotropic_a_MHz": {"HSE06": -14.1, "DD-PBE0": -12.9, "r²SCAN": -26.6, "PBEsol": -6.67}, "core's_part_of_a_in_HSE06_MHz": 15.3, "axial_b_MHz": {"HSE06": -19.7, "DD-PBE0": -19.8, "r²SCAN": -18.9, "PBEsol": -20.2}, "principal_values_in_HSE06_MHz": [-53.5, 6.81, 4.41], "axis_of_b_in_HSE06": "0.79 0.06 -0.61", "quadrupole_coupling_eQVzz/h_MHz": {"HSE06": -7.14, "DD-PBE0": -7.1, "r²SCAN": -7.15, "PBEsol": -6.62}, "η_in_HSE06": 0.36}, {"nucleus": "¹⁷O", "count": 1, "place_Å": "0.97 -1.13 -2.07", "from_the_nearest_atom_with_the_most_spin_Å": 2.74, "neighbours": "3 Zr at 2.07 to 2.14 Å", "spin_on_each_atom": {"HSE06": 0.024, "DD-PBE0": 0.024, "r²SCAN": 0.024, "PBEsol": 0.027}, "spin_in_its_sphere_in_HSE06": {"s": 0.002, "p": 0.015}, "isotropic_a_MHz": {"HSE06": -14.1, "DD-PBE0": -13.8, "r²SCAN": -14.7, "PBEsol": -12.3}, "core's_part_of_a_in_HSE06_MHz": 2.38, "axial_b_MHz": {"HSE06": -3.4, "DD-PBE0": -3.43, "r²SCAN": -3.55, "PBEsol": -3.67}, "principal_values_in_HSE06_MHz": [-20.9, -10.8, -10.6], "axis_of_b_in_HSE06": "-0.15 0.73 0.67", "quadrupole_coupling_eQVzz/h_MHz": {"HSE06": -1.05, "DD-PBE0": -1.07, "r²SCAN": -1.14, "PBEsol": -1.1}, "η_in_HSE06": 0.64}, {"nucleus": "⁹¹Zr", "count": 1, "place_Å": "-0.72 2.75 1.86", "from_the_nearest_atom_with_the_most_spin_Å": 3.21, "neighbours": "7 O at 2.02 to 2.31 Å", "spin_on_each_atom": {"HSE06": 0.008, "DD-PBE0": 0.009, "r²SCAN": 0.01, "PBEsol": 0.012}, "spin_in_its_sphere_in_HSE06": {"s": 0.002, "p": 0.001, "d": 0.005}, "isotropic_a_MHz": {"HSE06": -9.55, "DD-PBE0": -9.22, "r²SCAN": -8.94, "PBEsol": -10.9}, "axial_b_MHz": {"HSE06": -1.3, "DD-PBE0": -1.34, "r²SCAN": -1.27, "PBEsol": -1.63}, "principal_values_in_HSE06_MHz": [-12.1, -8.46, -8.03], "axis_of_b_in_HSE06": "0.71 -0.62 -0.33", "quadrupole_coupling_eQVzz/h_MHz": {"HSE06": -37.6, "DD-PBE0": -37.6, "r²SCAN": -37.2, "PBEsol": -37.2}, "η_in_HSE06": 0.43}, {"nucleus": "⁹¹Zr", "count": 1, "place_Å": "2.02 3.16 -0.44", "from_the_nearest_atom_with_the_most_spin_Å": 3.39, "neighbours": "7 O at 2.02 to 2.41 Å", "spin_on_each_atom": {"HSE06": 0.006, "DD-PBE0": 0.007, "r²SCAN": 0.007, "PBEsol": 0.009}, "spin_in_its_sphere_in_HSE06": {"s": 0.001, "p": 0.001, "d": 0.003}, "isotropic_a_MHz": {"HSE06": -6.26, "DD-PBE0": -6.3, "r²SCAN": -6.28, "PBEsol": -6.92}, "axial_b_MHz": {"HSE06": -1.68, "DD-PBE0": -1.72, "r²SCAN": -1.7, "PBEsol": -2.0}, "principal_values_in_HSE06_MHz": [-9.62, -4.64, -4.53], "axis_of_b_in_HSE06": "0.44 0.71 -0.55", "quadrupole_coupling_eQVzz/h_MHz": {"HSE06": -38.6, "DD-PBE0": -38.6, "r²SCAN": -37.8, "PBEsol": -38.0}, "η_in_HSE06": 0.43}, {"nucleus": "¹⁷O", "count": 1, "place_Å": "1.48 1.82 -1.90", "from_the_nearest_atom_with_the_most_spin_Å": 2.86, "neighbours": "3 Zr at 2.06 to 2.18 Å", "spin_on_each_atom": {"HSE06": 0.011, "DD-PBE0": 0.011, "r²SCAN": 0.011, "PBEsol": 0.012}, "spin_in_its_sphere_in_HSE06": {"s": 0.001, "p": 0.006}, "isotropic_a_MHz": {"HSE06": -6.53, "DD-PBE0": -6.46, "r²SCAN": -7.28, "PBEsol": -6.02}, "core's_part_of_a_in_HSE06_MHz": 0.92, "axial_b_MHz": {"HSE06": -1.53, "DD-PBE0": -1.54, "r²SCAN": -1.68, "PBEsol": -1.55}, "principal_values_in_HSE06_MHz": [-9.59, -5.01, -4.98], "axis_of_b_in_HSE06": "-0.35 -0.61 0.71", "quadrupole_coupling_eQVzz/h_MHz": {"HSE06": 1.03, "DD-PBE0": 1.0, "r²SCAN": 0.93, "PBEsol": 0.86}, "η_in_HSE06": 0.16}, {"nucleus": "¹⁷O", "count": 1, "place_Å": "-1.47 2.02 -0.08", "from_the_nearest_atom_with_the_most_spin_Å": 2.68, "neighbours": "1 Si at 1.65 Å and 2 Zr at 2.13 to 2.20 Å", "spin_on_each_atom": {"HSE06": 0.009, "DD-PBE0": 0.01, "r²SCAN": 0.01, "PBEsol": 0.011}, "spin_in_its_sphere_in_HSE06": {"s": 0.001, "p": 0.006}, "isotropic_a_MHz": {"HSE06": -4.16, "DD-PBE0": -4.15, "r²SCAN": -4.8, "PBEsol": -4.01}, "core's_part_of_a_in_HSE06_MHz": 1.01, "axial_b_MHz": {"HSE06": -1.56, "DD-PBE0": -1.57, "r²SCAN": -1.74, "PBEsol": -1.59}, "principal_values_in_HSE06_MHz": [-7.27, -2.8, -2.4], "axis_of_b_in_HSE06": "-0.14 0.81 -0.57", "quadrupole_coupling_eQVzz/h_MHz": {"HSE06": -3.02, "DD-PBE0": -3.0, "r²SCAN": -2.85, "PBEsol": -2.78}, "η_in_HSE06": 0.58}], "agreement_between_methods": {"about": "Each is against HSE06. The overlap is 1 − Σ|s − s′|/Σ(|s| + |s′|) over all atoms, and is 1 where their spins are the same. The counts and the mean are over the shells above that have a principal value of 5 MHz or more in HSE06, and the mean is of the changes' sizes, in the principal value whose axis lies nearest to that of HSE06's largest. DD-PBE0 has nearly HSE06's share of exact exchange in this host, so their agreement is little test.", "DD-PBE0": {"overlap_of_the_atoms'_spins": 0.99, "shells_with_the_same_sign_of_a": "8 of 8", "same_strongest_shell": true, "mean_change_in_the_largest_principal_value_percent": 2}, "r²SCAN": {"overlap_of_the_atoms'_spins": 0.99, "shells_with_the_same_sign_of_a": "8 of 8", "same_strongest_shell": true, "mean_change_in_the_largest_principal_value_percent": 11}, "PBEsol": {"overlap_of_the_atoms'_spins": 0.94, "shells_with_the_same_sign_of_a": "8 of 8", "same_strongest_shell": true, "mean_change_in_the_largest_principal_value_percent": 11}}, "host_crystal": {"space_group": "P2_1/c", "primitive_cell_Å": ["5.1534 0.0000 -0.0098", "0.0000 5.2249 0.0000", "-0.8617 0.0000 5.2606"], "supercell_matrix": [[-1, -2, -1], [1, -2, 1], [-2, 1, 1]], "nearest_image_Å": 12.5}, "run_times": ["a rough start in PBEsol or PBEsol+U, an HSE06 relaxation, and the couplings in HSE06 and then in the three other methods, in VASP (144 atoms): 9,798 s on 16 vCPUs (Intel Xeon)."]}